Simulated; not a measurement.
{"formula": "CdCr2S4", "space_group": "Fd-3m", "property": "sound speeds, the Debye temperature, and rough estimates of the thermal conductivity", "method": {"name": "Christoffel's equation for sound, starting from the crystal as relaxed in AM05", "program": "VASP 6.6.1", "run_in": "AM05", "by_quantity": ["Debye temperature, longitudinal speed of sound, transverse speed of sound: AM05, from the elastic constants"], "in_general": "The elastic constants, from strained cells in the ground state's own method, give the speeds and the Debye temperature. Cahill's model gives the conductivity of a glass, and Slack's formula a rough one for the crystal, with no scattering calculated and the anharmonicity guessed from Poisson's ratio. In our test on 51 measured crystals, with r²SCAN's elastic constants, Slack's was typically off by a factor of 2.6, either way. The ground state's own program gives the stresses. Our own scripts fit the elastic constants to them, and apply the published formulas."}, "values": {"longitudinal_sound_speed_of_a_polycrystal_in_km/s": 5.5, "shear_sound_speed_of_a_polycrystal_in_km/s": 2.73, "Debye_mean_of_the_sound_speeds_in_km/s": 3.05, "highest_sound_speed_in_any_direction_in_km/s": 5.75, "lowest_sound_speed_in_any_direction_in_km/s": 2.27, "acoustic_impedance_of_a_polycrystal_in_MRayl": 24.0, "Debye_temperature_from_the_elastic_constants_in_K": 341, "least_lattice_thermal_conductivity_at_300_K_by_Cahill's_model_in_W/(m_K)": 0.78, "lattice_thermal_conductivity_at_300_K_by_Slack's_formula_in_W/(m_K)": 2.2}, "structure": {"origin_choice": 2, "cell": {"a": 10.166}, "sites": [["Cd", "8a", 0.125, 0.125, 0.125], ["Cr", "16d", 0.5, 0.5, 0.5], ["S", "32e", 0.2661, 0.2661, 0.2661]], "relaxed_in": "AM05", "starting_structure": "a measured one from the Crystallography Open Database"}, "notes_on_the_results": {"notes": ["Sound, from the elastic constants by VASP's AM05: in a polycrystal 5.50 km/s lengthwise and 2.73 in shear, from a bulk modulus of 88.7 GPa, a shear modulus of 32.5 GPa and a density of 4.36 g/cm³. Its acoustic impedance is 24.0 MRayl.", "The three waves' speeds in km/s are 5.22, 3.09 and 3.09 along a. Over all directions they range from 2.27 to 5.75.", "Debye temperature: 341 K, from a mean speed of 3.05 km/s, which is over the single crystal's directions and weights the slowest waves most.", "Cahill's model gives 0.78 W/(m K) at 300 K for the conductivity that its lattice would have as a glass, which is roughly the least that it could have.", "Slack's formula gives 2.2 W/(m K) at 300 K, for 14 atoms in the primitive cell and a Grüneisen parameter of 2.02, which is only guessed from Poisson's ratio, 0.34. No scattering of phonons was calculated."]}, "run_times": {"this_calculation": ["The learned potential PET-OMat, finite-difference Hessian to precondition DFT's relaxation, 3 runs (14 atoms): 11 to 12 s each on 4 vCPUs (AMD EPYC), summing to 34 s.", "VASP, AM05 relaxation in a fixed cell for the elastic constants, 3 runs (14 atoms, 8×8×8 k-mesh, spin-polarised): from 3.9 min (2 steps) to 24 min (3 steps) on 16 vCPUs (AMD EPYC), summing to 50 min.", "Together these used 13 vCPU-hours."]}}